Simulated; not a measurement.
{"formula": "Zr6TiIn5", "space_group": "P2/m", "property": "altermagnetism and spin splitting", "method": {"name": "r²SCAN", "program": "dft", "known_error": "Its classing of a given order agreed with a second analysis for all 137 antiferromagnets in our tests, so it is as sure as the calculated order and structure."}, "notes": ["The remaining notes are on the crystal's structure and ground state.", "r²SCAN can give a metal moments that are too large, or that the real one lacks, and can choose the wrong order."], "structure": {"cell": {"a": 5.365, "b": 6.33, "c": 7.714, "beta": 92.72}, "sites": [["Zr", "2i", 0, 0.2456, 0], ["Zr", "4o", 0.3409, 0.2478, 0.6698], ["Ti", "1d", 0.5, 0, 0], ["In", "1e", 0.5, 0.5, 0], ["In", "2m", 0.1699, 0, 0.328], ["In", "2n", 0.1617, 0.5, 0.3366]], "relaxed_in": "r²SCAN", "starting_structure": "a calculated one from the Alexandria database"}, "values": {"is_altermagnet": false, "largest_spin_moment_within_a_sphere_μB": 1.44}, "ground_state": {"method": "r²SCAN", "program": "dft", "energy_above_hull_meV_per_atom": 17, "magnetic_order": "antiferromagnetic"}, "notes_on_the_results": {"notes": ["In the calculated order, spins are opposed in all of the Ti–Ti pairs at 5.36 Å and in all at 6.33 Å. The real crystal's pattern can be another.", "It isn't an altermagnet, since a translation takes one spin's atoms to the other's, which makes the two spins' bands the same at every k-point. None of the orders that were searched is one."]}}